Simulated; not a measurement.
{"step": "Al(Me-amd)(CH3)* → Al(Me-amd)* + CH3*", "abbreviations": {"Me-amd": "N,N'-dimethylacetamidinate, C4H9N2"}, "face": "Ru(0001)", "about": "Part of a network of reactions for the thermal atomic layer deposition of Ru on itself. The slab was cut from the crystal at rev-vdW-DF2's lattice (a = 2.711, c = 4.276 Å), and is 6.4 Å thick, with its lowest 50% of atoms held. In rev-vdW-DF2's tests of this slab with Cl, CO and an adatom, a finer k-mesh than the energies' moved an energy of adsorption by up to 0.01 eV (0.5%), a wider cell (where the site was the same) by 0.01 eV (0.6%), and more held layers by 0.07 eV (3.3%), where the percentages are of those energies' mean size.", "method": "Plane-wave PAW DFT in our DFT code. rev-vdW-DF2 made the structures and vibrations, from starts that learned potentials proposed, and r²SCAN+rVV10, optB88-vdW and RPBE are single points on those structures. optB88-vdW is close kin to rev-vdW-DF2, so their agreement shows little, and RPBE has no dispersion, so it binds large fragments too weakly. A star marks what is adsorbed. Each fragment is alone in its cell on a clean face, where a film that grows is crowded and rough. Energies are electronic, with no zero-point energy unless they say so. The slab is Ru64, with its lowest 32 atoms held, in a cell of 1.02 nm² by 25 Å, with a dipole correction. Its k-mesh is 2×2 shifted for structures and 3×3 shifted for energies, which are extrapolated from a Gaussian smearing of 0.2 eV. Each energy had a search for lower electronic states. rev-vdW-DF2's also tested for a magnet, and the other methods have spin only where it found one. Wavenumbers are with the slab held still, so by the reduced mass the stretch of a bond to one of its atoms is too low, by up to about half where that atom is much the lighter. Reactants and products are each at their lowest found, and apart, from runs that aren't among those timed here. Atoms count as bonded within 1.22 times the sum of their covalent radii plus 0.1 Å, and hollows of different stacking aren't told apart.", "search": "The learned potential PET-MAD began 18 scans and 40 guesses with the bonds half made, and refined the lowest, which it also tried at 24 other places. Another learned potential climbed from 32 copies of the lowest tops. A second search began from a low pose of Al(Me-amd)(CH3)* that DFT had relaxed, and DFT also tried pulling that apart. DFT tried 2 of the lowest paths, and a lower one may exist. Moves between sites and conformers are taken to be faster than the step. One calculator jumped between all these structures, which is the likely cause of any warning on its trajectory's energy.", "known_errors": ["Against 15 barriers of small molecules on Ru, Rh, Ir and NiAl, derived from measurements (three are those of functionals that match molecular beams, one of them RPBE), the mean absolute error was 0.41 eV (46% of the mean size) in rev-vdW-DF2, 0.50 (55%) in r²SCAN+rVV10, 0.35 (39%) in optB88-vdW and 0.16 (18%) in RPBE. On average rev-vdW-DF2 put the 7 from the gas 0.56 eV (77%) too low, the 5 splittings on the surface 0.29 eV (31%) too low and the 3 recombinations 0.28 eV (22%) too high. In rev-vdW-DF2, 29 differences between them of over 0.2 eV (0.87 on average) were 58% off, and 86% had the right sign. So rev-vdW-DF2 missed our pass mark (0.2 eV and 25%, with differences under 50% off and 85% right in sign). RPBE met it. Trends between faces are barely tested. No measured case had a halogen, a precursor or a large ligand, or was on Mo or a silicide.", "In all 26 whole reactions that were checked against tabulated enthalpies (of metal halides, carbonyls and RuO₄), all four methods put the way from the gaseous precursor to the film too far uphill, by a mean 1.6 to 1.9 eV a molecule (47% to 57% of the mean size). Their spread doesn't show this error, and how it's shared among the steps is unknown.", "A random 162 steps were searched again on PET-MAD alone, about three times as hard and from another seed. In rev-vdW-DF2 its top was over 0.1 eV lower (about 14% of a typical barrier) in 24, and that much higher in 11. Only 10 of the lower ones were converged saddles that lead to the products, and those were at most 0.5 eV lower.", "As a test of the program alone, VASP made r²SCAN+rVV10 single points on the same structures for 1099 steps of smaller fragments without spin. Its barriers differed from our DFT code's by a mean 0.004 eV (0.6% of their mean size), and by at most 0.03."], "outcome": "On the lowest proposed path DFT found no saddle, and its start relaxed straight to the products. The top is no stationary point: DFT relaxed it with its reacting coordinates held where PET-MAD's path was highest, and with springs on any other bond within the adsorbate that was about to part.", "top_above_the_reactants_eV": {"optB88-vdW": 0.52, "RPBE": -0.29}, "reaction_energy_eV": {"rev-vdW-DF2": 0.06, "r²SCAN+rVV10": 0.02, "optB88-vdW": 0.24, "RPBE": 0.5, "range": "0.48 eV, 234% of their mean size (0.22 eV without RPBE)", "signs": "too near zero to tell"}, "rates": {"about": "By transition-state theory, at kT/h over the highest in free energy of the top and the two sides, with no tunnelling, diffusion or count of equivalent paths. Where two fragments meet, a constant is per site, and is to be multiplied by both coverages. The adsorbate's atoms vibrate harmonically on a rigid slab, with imaginary modes and those under 50 cm⁻¹ raised to that, which understates the entropy of what is loosely bound.", "°C": [200, 300, 400], "forward": {"rev-vdW-DF2_zero_point_change_to_the_top_eV": -0.05, "rev-vdW-DF2_prefactor_over_the_top_at_300_°C_per_s": "2.1e+14", "log10_rate_constant_per_s": {"rev-vdW-DF2": [10.0, 10.8, 11.4], "r²SCAN+rVV10": [9.9, 10.8, 11.3], "optB88-vdW": [9.2, 10.0, 10.3], "RPBE": [6.9, 7.8, 8.4], "range": [3.1, 3.0, 3.0], "range_without_RPBE": [0.8, 0.8, 1.1]}}, "backward": {"rev-vdW-DF2_zero_point_change_to_the_top_eV": 0.0, "rev-vdW-DF2_prefactor_over_the_top_at_300_°C_per_s": "4.6e+15", "log10_rate_constant_per_s": {"rev-vdW-DF2": [11.5, 12.3, 12.9], "r²SCAN+rVV10": [10.9, 11.8, 12.5], "optB88-vdW": [12.6, 13.1, 13.1], "RPBE": [13.0, 13.1, 13.1], "range": [2.1, 1.3, 0.6], "range_without_RPBE": [1.7, 1.3, 0.6]}}}, "in_rev-vdW-DF2": {"apart": {"Al(Me-amd)(CH3)*": "Al to 3 Ru; N to 1 Ru (×2); C to 1 Ru", "Al(Me-amd)*": "Al to 3 Ru; N to 1 Ru (×2); C to 1 Ru", "CH3*": "C to 3 Ru"}, "along_the_path": {"top": {"eV_against_the_top_on_the_structures_mesh": 0.0, "parting_Al1–C2_Å": 3.14, "bonded": "Al to 3 Ru; C to 3 Ru; H to 1 Ru (×2)"}, "after": {"eV_against_the_top_on_the_structures_mesh": -0.14, "parting_Al1–C2_Å": 4.8, "bonded": "Al to 3 Ru; C to 3 Ru"}}, "at_the_top": {"bonds_to_the_slab_Å": {"Al1–Ru(s)": [2.53, 2.57, 2.62], "C2–Ru(s)": [2.18, 2.33, 2.36], "H3–Ru(s)": [2.0], "H4–Ru(s)": [1.95]}, "own_bonds_Å": {"C2–H3": 1.16, "C2–H4": 1.16, "Al1–N10": 1.94, "C6–N10": 1.44, "Al1–C11": 2.37, "N10–C11": 1.34, "C11–C12": 1.49, "Al1–N16": 1.94, "C11–N16": 1.34, "N16–C17": 1.44}, "bader_charge_e": 0.76, "bader_charges_e": {"Al1": 1.95, "C2": -0.36, "C6": 0.37, "N10": -1.36, "C11": 0.98, "C12": 0.02, "N16": -1.36, "C17": 0.37}, "work_function_eV": {"clean": 5.3, "with_it": 3.43}, "d_band_centre_of_the_bonded_atoms_when_clean_eV": -1.46, "largest_move_of_a_slab_atom_Å": 0.12, "wavenumbers_cm-1": "20 31 42 47 70 77 92 111 130 150 176 198 205 232 255 264 305 386 423 501 552 577 582 587 740 795 930 1009 1063 1086 1106 1124 1136 1149 1252 1346 1361 1383 1401 1422 1423 1437 1437 1440 1443 1445 1499 1512 2312 2405 2895 2898 2922 2938 2944 2958 2982 2991 3009 3058", "structure_Å": "Al1 0.00 0.00 2.02; C2 -0.06 3.12 1.73; H3 -0.98 3.79 1.95; H4 0.84 3.84 1.91; H5 -0.01 2.53 2.66; C6 -2.33 -0.89 4.06; H7 -2.88 -0.17 4.69; H8 -2.95 -1.11 3.18; H9 -2.21 -1.83 4.63; N10 -1.07 -0.37 3.60; C11 -0.02 -0.08 4.39; C12 -0.02 -0.26 5.87; H13 -0.23 -1.31 6.12; H14 -0.82 0.35 6.32; H15 0.94 0.04 6.31; N16 1.00 0.36 3.64; C17 2.33 0.68 4.11; H18 2.33 1.53 4.81; H19 2.94 0.95 3.24; H20 2.82 -0.18 4.61; Ru(s) 1.31 -0.77 0.00; Ru(s) -0.09 1.69 0.09; Ru(s) -1.48 -0.75 0.00; Ru(s) -1.45 3.95 0.01; Ru(s) 1.28 3.95 0.01"}}, "notes": ["In RPBE the top lies below the reactants or the products, so the barrier is only the rise to the higher of those."], "run_times": ["a search for a fragment's poses with the learned potential PET-MAD (84 atoms): 540 s on 16 vCPUs (Intel Xeon).", "a search for a step's saddles with the learned potential PET-MAD, 2 runs (84 atoms): 1,313 to 2,434 s each on 16 vCPUs (Intel Xeon).", "rev-vdW-DF2 search for a saddle and its ends in our DFT code, with the learned potential PET-MAD choosing the steps, 5 runs (84 atoms): 186 to 1,990 s each on 16 vCPUs (AMD EPYC, Intel Xeon).", "rev-vdW-DF2 relaxation of a slab in our DFT code (64 atoms): 29 s on 16 vCPUs (AMD EPYC).", "rev-vdW-DF2 single point on a slab in our DFT code, with a search for lower electronic states, 3 runs (64 to 84 atoms): 18 to 319 s each on 16 vCPUs (AMD EPYC).", "r²SCAN+rVV10 single point on a slab in our DFT code, with a search for lower electronic states, 2 runs (64 to 84 atoms): 115 to 156 s each on 16 vCPUs (AMD EPYC).", "optB88-vdW single point on a slab in our DFT code, with a search for lower electronic states, 2 runs (64 to 84 atoms): 35 to 67 s each on 16 vCPUs (AMD EPYC, Intel Xeon).", "RPBE single point on a slab in our DFT code, with a search for lower electronic states, 2 runs (64 to 84 atoms): 31 to 106 s each on 16 vCPUs (AMD EPYC, Intel Xeon).", "searches for saddles and their ends with a learned potential, and not DFT (84 atoms): 30 s on one shared H100.", "rev-vdW-DF2 force constants of an adsorbate by finite differences in our DFT code, 4 runs (84 atoms): 438 to 1,666 s each on 16 vCPUs (AMD EPYC, Intel Xeon)."]}